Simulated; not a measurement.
{"formula": "BiSnSbO6", "space_group": "P312", "property": "point defect", "of": {"defect": "F on O's site"}, "method": {"name": "HSE06 supercell at one k-point, with the atoms held where r²SCAN left them after a search in PBEsol, and corrected for its size", "program": "VASP 6.6.1, with our DFT code for the band gap and the permittivities, and pydefect 0.10.1 for the correction"}, "notes": ["Charges from +1 to −1 were calculated, in a supercell of 72 atoms whose images lie 9.9 Å apart. There, at one mean-value k-point, away from Γ, VASP relaxed eleven defect structures with PBEsol, and then, with r²SCAN, the best at each charge that the defect held. A relaxation stops, often at its first step in the second functional, once it is predicted to gain under 4 meV more in the first or 8 meV in the second, and that gain is counted. One that runs out of steps may have up to 50 meV left. The size correction (after Kumagai and Oba) uses a static permittivity of 23 to 25 by axis.", "Only the nearest neighbours are listed, so longer bonds may be left out.", "In such a compound of Bi, HSE06's gap may be too wide as well as too narrow, and the levels' depths err with it.", "The remaining notes are on the crystal's structure and ground state.", "With spin–orbit coupling a gap in r²SCAN is usually too narrow, so it needn't be nearer the real one than the gap without."], "caution": "Some of these results are doubtful; see the notes after them.", "values": {"host_band_gap_eV": 3.45, "stable_charges": null, "transition_levels": [{"charges": "+1/-1", "above_valence_band_eV": null, "below_conduction_band_eV": null}]}, "structure": {"cell": {"a": 5.357, "c": 4.965}, "sites": [["Bi", "1a", 0, 0, 0], ["Sn", "1d", "1/3", "2/3", 0.5], ["Sb", "1f", "2/3", "1/3", 0.5], ["O", "6l", 0.3697, 0.01, 0.2791]], "relaxed_in": "r²SCAN", "starting_structure": "a calculated one, made by putting other elements into a structure from the Materials Project or the Crystallography Open Database and relaxing it with the learned potential PET-OMat"}, "ground_state": {"method": "r²SCAN", "program": "our DFT code", "energy_above_hull_meV_per_atom": 30, "magnetic_order": "none"}, "notes_on_the_results": {"notes": ["VASP then ran HSE06 on four of the defect's structures and on the perfect cell, with the atoms held. Those are the states that were stable in r²SCAN or might become so, and the hybrid hasn't tested any other charge. The valence-band top is the perfect cell's highest level, moved by r²SCAN's step from its k-point to the true top, and the gap of 3.4 eV is HSE06's by our DFT code. These values leave out spin–orbit coupling, which narrows the ground state's gap by 0.39 eV.", "As the Fermi level rises through the gap, the defect's charge seems to go from +1 to −1. (+1/−1) isn't settled: at a charge of 0, the study in r²SCAN, with self-interaction taken out, traps its electron, and the hybrid binds it less than that study does, and by under 0.6 eV if at all, on a structure from that study. Whatever that state's energy, the charges +1 and −1 cross 2.73 eV above the valence-band top and 0.72 eV below the conduction-band bottom, so the donor level is at least that deep. The charge of −1 may not be stable at all, since the state at a charge of 0 may lie lower.", "Counting from the valence-band top, the study from r²SCAN's energies, in the same gap, has (+1/0) at 2.65 eV; (0/−1) at 2.75 eV. That study's energy at a charge of 0 isn't plain r²SCAN's, whose self-interaction tends to spread a carrier. The trapped electron's energy is taken from its orbital, as calculated in the same structure without that carrier. Not all of that study's levels are settled.", "At a charge of +1, it has 1 Sb at 2.12 Å, 1 Sn at 2.19 Å, 1 O at 2.59 Å and 1 Bi at 2.60 Å, where O had 1 Sb at 1.99 Å, 1 Sn at 2.07 Å, 1 Bi at 2.40 Å and 1 O at 2.63 Å. At a charge of −1, it has 1 Sn at 2.07 Å and 1 Bi at 2.38 Å, where O had 1 Sb at 1.99 Å, 1 Sn at 2.07 Å and 1 Bi at 2.40 Å (of which 1 Sb is now 2.76 Å away), and lies 0.9 Å off the site.", "With self-interaction taken out, the study in r²SCAN traps an electron 0.80 eV from the conduction-band bottom, at a charge of 0. Methods can differ by half an eV or more on such a carrier, even on one structure.", "These further numbers aren't settled. A state at a charge of 0 isn't counted, since a carrier is bound less than in r²SCAN with its self-interaction taken out. If it is counted, then by HSE06's own states, at +1, 0 and −1, the metastable (+1/0) lies 0.29 eV below the conduction-band bottom.", "Another form of this crystal is 1 meV per atom lower, so this one may be unstable to a distortion that this supercell can't hold.", "The remaining notes are on the crystal's structure and ground state.", "Without spin–orbit coupling, a wide gap in r²SCAN of an oxide of Bi is typically within about 10% of the measured edge of absorption."], "on_the_method": {"known_error": "Twenty donors' levels were 0.13 eV from measured ones on average, but the eight deeper than 0.1 eV were 0.3 off and the worst 1.2."}}, "run_times": {"this_property": ["Our DFT code, r²SCAN single point (9 atoms, 96 k-points): 7 s on 4 vCPUs (AMD EPYC).", "Our DFT code, HSE06 single point with band energies (9 atoms, 96 k-points, bands at 2 k-points): 46 s on 16 vCPUs (Intel Xeon).", "Our DFT code, r²SCAN single point with band energies (9 atoms, 150 k-points, bands at 4 k-points): 14 s on 4 vCPUs (Intel Xeon).", "Our DFT code, r²SCAN DFPT Γ-point phonons, permittivity and Born charges with their ground state (9 atoms, 96 k-points, further k-points of its own for the field's response): 39 s on 16 vCPUs (Intel Xeon).", "pydefect, finite-size charge corrections, 16 runs: 2 to 4 s each on 4 vCPUs (AMD EPYC), summing to 50 s.", "Its runs, timed or not, include those on the perfect crystal, and the semilocal search for the defect's structures."]}}